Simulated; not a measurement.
{"formula": "PuHfF7", "space_group": "P2_1", "property": "relaxed structure and formation energy", "method": {"name": "r²SCAN", "program": "dft", "known_error": "On compounds of Pa to Cm in our tests, with or without rVV10, it missed over 50 measured formation enthalpies by 0.07 to 0.08 eV per atom and 147 volumes by 2.2% on average."}, "notes": ["A learned potential took the relaxation's first steps, and DFT finished it. No distortion of lower symmetry was looked for, except any that an order of spins or orbitals brings, so the crystal may be unstable against one.", "The values with spin–orbit coupling rest on a further run, with no atom moved and the spins started along c. All the others leave it out. With Pa to Cm we haven't tested the coupling's effect on the formation energy against measurement, and it can differ much between functionals and between programs.", "The hull is built from a list of measured and predicted phases of these elements, in the same method. Most of those were relaxed by a learned potential and then loosely by DFT, which in a few left the potential's cell as it was.", "In our tests the cohesive energies of 22 transition metals missed by 0.4 eV per atom on average, and a compound carries its elements' errors in proportion.", "In our tests the cohesive energies of Th to Cm missed by up to 1 eV per atom.", "The density takes Pu's mass number as 244.", "A label such as F1 counts that element's sites, in the structure's order.", "Our list of phases has no other structure of this formula, so none was compared.", "A partly filled 5f shell has several states in r²SCAN, and a calculation can end in one that is up to 0.1 eV per atom above the lowest, with another gap and another ranking of the magnetic orders.", "The moments on plutonium are the spins alone, without the orbital moment, which opposes the spin and is usually as large or larger. The real moments on plutonium, and their order, may be quite different, or they may vanish. With five 5f electrons plutonium's real moment is about 1 μB at most, and with six it is zero, so a larger spin here doesn't mean a larger real moment.", "Plutonium has no stable isotope, so this crystal is radioactive.", "With spin–orbit coupling a gap in r²SCAN is usually too narrow, so it needn't be nearer the real one than the gap without.", "r²SCAN can choose the wrong magnetic order, or give one to a crystal that really has none."], "caution": "Some of these results are doubtful; see the notes after them.", "structure": {"cell": {"a": 6.228, "b": 5.832, "c": 8.475, "beta": 101.95}, "sites": [["Pu", "2a", 0.1654, 0, 0.1826], ["Hf", "2a", 0.3032, 0.9898, 0.7187], ["F", "2a", 0.0671, 0.3182, 0.0217], ["F", "2a", 0.0526, 0.2055, 0.7101], ["F", "2a", 0.1058, 0.7179, 0.7176], ["F", "2a", 0.2523, -0.0046, 0.4796], ["F", "2a", 0.3563, 0.9817, 0.9613], ["F", "2a", 0.4515, 0.2648, 0.2795], ["F", "2a", 0.4723, 0.7414, 0.2594]], "relaxed_in": "r²SCAN", "before_relaxation": {"source": "a guess, made by putting other elements into another crystal's structure, and relaxing or resizing it with learned potentials", "space_group": "P2_1", "cell": {"a": 6.221, "b": 5.825, "c": 8.411, "beta": 102.18}, "sites": [["Pu", "2a", 0.1598, 0, 0.189], ["Hf", "2a", 0.3105, 0.9931, 0.7228], ["F", "2a", 0.0515, 0.3145, 0.0248], ["F", "2a", 0.0676, 0.219, 0.7094], ["F", "2a", 0.1029, 0.7291, 0.706], ["F", "2a", 0.2692, 0.0025, 0.4827], ["F", "2a", 0.3587, 0.9879, 0.9642], ["F", "2a", 0.449, 0.2658, 0.269], ["F", "2a", 0.4625, 0.7395, 0.2602]]}}, "values": {"formation_energy_eV_per_atom": -4.085, "energy_above_hull_meV_per_atom": 43, "cohesive_energy_eV_per_atom": 5.84, "band_gap_eV": 1.03, "gap_is_direct": true, "least_direct_gap_eV": 1.03, "density_g_per_cm3": 6.13, "volume_Å3_per_atom": 16.73, "magnetic_order": "ferromagnetic", "kind_of_order_is_decided_in_this_method": false, "net_moment_μB_per_formula_unit": 5.0, "formation_energy_with_spin_orbit_eV_per_atom": -4.068, "band_gap_with_spin_orbit_eV": 0.88, "dimensions_of_bonding": 3, "is_polar": true, "nearest_neighbours_Å": {"Hf–F": 1.99, "Pu–F": 2.28}, "neighbours": {"Pu": "8 F at 2.28 to 2.48 Å", "Hf": "6 F (2 at 1.99 and 4 at 2.01 Å) [HfF₆ octahedron, angles 87 to 94°]", "F1": "2 Pu at 2.28 and 2.31 Å (151° apart)", "F2, F3, F4, F5, F6 and F7": "1 Hf at 1.99 to 2.01 Å and 1 Pu at 2.37 to 2.48 Å"}, "lowest_mixture_of_other_formulas": [{"formula": "HfF4", "space_group": "P4_2/m", "share_of_atoms": 0.556, "formation_energy_eV_per_atom": -4.076, "structure_is_by_analogy": true}, {"formula": "PuF3", "space_group": "P-3c1", "share_of_atoms": 0.444, "formation_energy_eV_per_atom": -4.194, "structure_is_by_analogy": true}], "energy_above_that_mixture_meV_per_atom": 43}, "notes_on_the_results": {"notes": ["The lowest orders that were compared lie within 1 meV per magnetic atom of each other, so in this method the crystal would order only below about 10 K, if at all, unless other pairs of spins couple more strongly.", "Through its 8 F, Pu shares corners with 2 Pu and 6 Hf. Through its 6 F, Hf shares corners with 6 Pu.", "The formation energy is relative to distorted δ-Pu (not its usual form, antiferromagnetic in r²SCAN, unlike the real metal), hcp Hf and F₂ molecules.", "The HfF₄ in the mixture lies 6 meV per atom below a measured form, which is in space group C2/c (COD 1539700).", "The magnetic order is undecided, since the lowest states are too close to rank with confidence.", "The band gap is direct, at Γ. Both edges of the gap belong to the majority spin. r²SCAN puts the filled 5f levels of plutonium too high and the empty ones too low, so the real gap may be much wider than r²SCAN's, as it was by 1.5 to 2 eV in our tests of three dioxides."]}, "run_times": {"relaxation_and_ground_state": ["The learned potential PET-OMat, first guess at the structure, which DFT may not use (18 atoms): 9 s on 4 vCPUs (AMD EPYC).", "r²SCAN single point, 6 runs (18 atoms, spin-polarised): from 2.8 min (32 k-points, light settings) to 14 min (36 k-points) on 4 vCPUs (Intel Xeon), summing to 30 min.", "r²SCAN single point, 11 runs (spin-polarised): from 37 s to 7.3 min (both of those: 36 atoms, 18 k-points, light settings) on 16 vCPUs, summing to 22 min.", "r²SCAN single point (36 atoms, 72 k-points, spin-polarised): 19 min on 32 vCPUs (Intel Xeon).", "r²SCAN relaxation (18 atoms, 36 k-points, spin-polarised, 11 steps): 7.0 min on 16 vCPUs (Intel Xeon).", "r²SCAN single point, with its SCF unconverged (36 atoms, 72 k-points, spin-polarised): 8.8 min on 16 vCPUs (AMD EPYC).", "r²SCAN single point with band energies, 3 runs (18 atoms, spin-polarised): from 50 s (24 k-points, bands at 16 k-points) to 4.6 min (144 k-points, bands at 97 k-points) on 16 vCPUs, summing to 9.1 min.", "r²SCAN+SOC single point with band energies, 2 runs (18 atoms, 24 k-points): 9.7 min (bands at 16 k-points) and 26 min (with a search for the band edges over many further k-points) on 16 vCPUs.", "Together these used 34 vCPU-hours."]}}